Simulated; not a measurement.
{"formula": "YbFeO3", "space_group": "Pnma", "property": "relaxed structure and ground state", "method": {"name": "PBE+D3", "program": "dft", "in_general": "The crystal is relaxed with density functional theory in a plane-wave PAW code, using PBE+D3, with spin. That is PBE, a GGA functional, with the D3(BJ) correction for dispersion forces. DFT starts from a learned potential's guess (PET-MAD or PET-OMat) where that lies near the starting structure, and from the starting structure too where the guess goes far. A few collinear magnetic orders are tried wherever a moment survives, and the relaxation keeps the starting symmetry unless such an order lowers it. All this is at 0 K, for perfectly ordered crystals, without zero-point energy, spin–orbit coupling or a Hubbard U.", "caveats": ["The ground state's runs didn't search the filling of the open d or f shell, so a state of lower energy, perhaps with a gap, may have been missed."]}, "notes": ["Yb's 4f electrons are in the valence. Functionals often place such levels poorly, and we haven't tested PBE+D3 on them."], "values": {"volume_Å3_per_atom": 10.55, "density_g_per_cm3": 8.72, "formation_energy_eV_per_atom": -2.228, "band_gap_eV": 0.0, "magnetic_order": "ferromagnetic", "net_spin_moment_μB_per_formula_unit": 3.64, "largest_atomic_spin_moment_μB": 2.49}, "structure": {"cell": {"a": 5.458, "b": 7.424, "c": 5.205}, "sites": [["Yb", "4c", 0.065, 0.25, 0.4827], ["Fe", "4a", 0, 0, 0], ["O", "4c", 0.4777, 0.25, 0.5919], ["O", "8d", 0.2021, 0.5478, 0.6994]], "relaxed_in": "PBE+D3", "starting_structure": "a measured one from the Crystallography Open Database", "before_relaxation": {"space_group": "Pnma", "cell": {"a": 5.557, "b": 7.57, "c": 5.233}, "sites": [["Yb", "4c", 0.0708, 0.25, 0.4806], ["Fe", "4a", 0, 0, 0], ["O", "4c", 0.4537, 0.25, 0.6169], ["O", "8d", 0.1923, 0.5599, 0.6886]]}}, "measured": ["Measured at an unlisted temperature: a = 5.557 Å, b = 7.570 Å and c = 5.233 Å (Marezio et al., Acta Crystallographica B 26, 2008, 1970; COD 2107089). The relaxed volume is 4.2% smaller. In the measured cell, the relaxed fractional coordinates put every atom within 0.19 Å of its measured place."], "notes_on_the_results": {"notes": ["Relaxed YbFeO₃: space group Pnma, 20 atoms in the primitive cell, 10.55 Å³ per atom, 8.72 g/cm³", "Neighbours: Yb has 8 O at 2.26 to 2.59 Å [1 more O at 3.03 Å]. Fe has 6 O (2 at 1.92, 2 at 1.95 and 2 at 1.96 Å) [FeO₆ octahedron]. O1 has 2 Fe at 1.92 Å (150° apart) and 2 Yb at 2.26 and 2.32 Å. O2 has 2 Fe at 1.95 and 1.96 Å (150° apart) and 3 Yb (1 at 2.30, 1 at 2.46 and 1 at 2.59 Å). The shortest Yb–Fe distance is 3.01 Å, Yb–Yb 3.65 Å and Fe–Fe 3.71 Å.", "Formation energy: −2.228 eV per atom, from fcc Yb (space group Fm-3m), ferromagnetic bcc Fe (space group Im-3m) and O₂ molecules.", "Magnetism: ferromagnetic, with a net moment of 3.64 μB per formula unit (μ₀M = 0.806 T). The pairs of Fe spins that O bridges at over 140° are Fe–O–Fe at 3.71 Å (150°) and 3.77 Å (150°). The moments within atomic spheres, whose radii are about 0.4 of each atom's shortest bond and so grow with it, are Yb 0.55, Fe 2.49, O1 0.11, O2 0.11 μB.", "This is the lowest state found from 20 collinear starts. On the structure relaxed from parallel spins, rougher runs with fewer k-points give the states these energies in meV per Yb or Fe atom, by the share of Fe–Fe pairs that are opposed: parallel, 0; none at 3.72 Å, half at 3.77 Å and none at 5.45 Å, +22; half at 3.72 Å, half at 3.77 Å and none at 5.45 Å, +27; none at 3.72 Å, half at 3.77 Å and all at 5.45 Å, +30; all at 3.72 Å, all at 3.77 Å and none at 5.45 Å (0.4 μB on Yb), +72. With each relaxed and with the full k-points, the best other state lies 9.4 meV per Yb or Fe atom higher. The list leaves out further states, from +33 up.", "Band gap (PBE+D3): none, so it is a metal. The density of states at the Fermi level, averaged over about 0.1 eV, is 1.20 per eV per atom. Its spin polarisation is 78%, in favour of the minority spin."]}, "run_times": {"this_calculation": ["PBE+D3 single point, 15 runs (20 atoms): from 14 s (96 k-points, light settings) to 5.8 min (72 k-points, spin-polarised, light settings) on 4 vCPUs, summing to 40 min.", "PBE+D3 single point, 14 runs (spin-polarised): from 47 s (20 atoms, 420 k-points) to 9.3 min (40 atoms, 48 k-points, light settings) on 16 vCPUs, summing to 42 min.", "PBE+D3 relaxation, 3 runs (spin-polarised): from 3.5 min (20 atoms, 200 k-points, 8 steps) to 34 min (40 atoms, 96 k-points, 12 steps) on 16 vCPUs, summing to 52 min.", "PBE+D3 relaxation, 3 runs (40 atoms, 96 k-points, spin-polarised): from 41 min (10 steps) to 3.0 h (13 steps) on 32 vCPUs, summing to 4.4 h.", "PBE+D3 single point, with its SCF unconverged, 2 runs (20 atoms, spin-polarised, light settings): 2.3 min (96 k-points) and 3.5 min (72 k-points) on 4 vCPUs.", "PBE+D3 relaxation, with its SCF unconverged, 4 runs (spin-polarised): from 3.3 min (20 atoms, 180 k-points, 1 step) to 7.3 min (40 atoms, 96 k-points) on 16 vCPUs, summing to 21 min.", "PBE+D3 single point with band energies (20 atoms, 420 k-points, bands at 205 k-points, spin-polarised): 77 s on 16 vCPUs (AMD EPYC).", "s-dftd3, D3 dispersion energies at several volumes (20 atoms): 1 s on 4 vCPUs (Intel Xeon).", "Together these used 174 vCPU-hours."]}}